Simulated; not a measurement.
{"formula": "Si", "space_group": "Fd-3m", "property": "point defect", "of": {"defect": "Cu on Si's site"}, "method": {"name": "r²SCAN supercell at one k-point, searched from several starting structures in PBEsol, corrected for its size, and set against HSE06's band edges, with the energies of the states that are stable or nearly so from a larger supercell of 128 atoms", "program": "VASP 6.6.1, with our DFT code for the band edges and the permittivity, and pydefect 0.10.1 for the correction", "known_error": "Twenty-nine levels of Ti to Cu, nearly all in tetrahedral semiconductors, were 0.2 eV from measured ones on average, but both in gaps of over 3.5 eV were 0.8 too high; formation energies were 0.5 eV off for Schottky and Frenkel pairs, nearly all in halides, and a like calculation of neutral oxygen vacancies was 0.8 eV off; those tests had no larger supercell. This method failed a later check on 3d metals on a host atom's site, though it would have passed without the cases in Ge. It missed 8 of 35 measured levels, and we allowed at most a fifth. With each missed one put at a band edge, it was off by 19% of the gap on average, and a guess of mid-gap by 23%. That leaves out 10 more, which it hadn't been run for. Of the 19 in hosts other than Ge it missed 1, and was off by 10%, against that guess's 24%."}, "caution": "Some of these results are doubtful; see the notes after them.", "values": {"host_band_gap_eV": 1.15, "stable_charges": null, "transition_levels": [{"charges": "0/-1", "above_valence_band_eV": null, "below_conduction_band_eV": null}, {"charges": "-1/-2", "above_valence_band_eV": 1.12, "below_conduction_band_eV": 0.03}], "formation_energy_with_fermi_level_at_valence_band_top_eV": {"0": null, "-1": 3.06, "-2": 4.18, "-3": 5.82}, "formation_energy_with_fermi_level_in_mid_gap_eV": 2.49, "growth_for_these_energies": {"favours_the_defect": "most", "chemical_potentials_from_elements_at_0_K_eV": {"Cu": -0.1, "Si": 0.0}, "in_equilibrium_with": ["solid Cu₄Si from our own calculations"]}, "unpaired_electrons": {"0": 1, "-1": 0, "-2": 1}}, "measured": ["Measured on Si (Fd-3m): defect level below the conduction band 0.16 eV (for Cu, double acceptor, substitutional).", "Measured on Si (Fd-3m): defect level below the conduction band 0.167 eV (for Cu, substitutional, double acceptor (-/2-), DLTS activation energy)."], "structure": {"origin_choice": 2, "cell": {"a": 5.444}, "sites": [["Si", "8a", 0.125, 0.125, 0.125]], "relaxed_in": "r²SCAN", "starting_structure": "a measured one from the Crystallography Open Database"}, "ground_state": {"method": "r²SCAN", "program": "our DFT code", "energy_above_hull_meV_per_atom": 0, "magnetic_order": "none"}, "notes_on_the_results": {"notes": ["Charges from +1 to −3 were calculated, in a supercell of 54 atoms whose images lie 11.5 Å apart. There, at one mean-value k-point, away from Γ, VASP relaxed 15 defect structures with PBEsol, and then, with r²SCAN, the best at each charge that the defect held. A relaxation stops, often at its first step in the second functional, once it is predicted to gain under 4 meV more in the first or 8 meV in the second, and that gain is counted. One that runs out of steps may have up to 50 meV left. The size correction (after Kumagai and Oba) uses a static permittivity of 11.7.", "Aligned by the mean electrostatic potential, HSE06's valence-band top lies 0.27 eV below r²SCAN's, and its conduction-band bottom 0.09 eV above r²SCAN's, whose gap is 0.79 eV with the supercell's settings. Unless it is said below, a deep level stays put while those edges move, so its depth changes by that edge's shift.", "With r²SCAN, VASP also relaxed the states that are stable or nearly so in a larger supercell, of 128 atoms whose images lie 15.4 Å apart, and corrected them likewise. That changed their energies by +0.13 eV at +1, +0.19 eV at 0, +0.21 eV at −1 and +0.09 eV at −2. The results include those changes, while the structures, the relaxation that follows a capture and any other state's energy are the first cell's. Counting from the valence-band top, the first cell alone gave (0/−1) at 0.33 eV. Not all of that is settled. A still larger cell might move (−1/−2) and the formation energy by up to as much again, either way.", "At a charge of 0 the hole has a wide orbital made of the band's own states, so that hole's energy is counted from the valence-band top, and moves with it from r²SCAN to HSE06. It isn't clear whether one of its orbitals shifts with a band edge from r²SCAN to HSE06, which leaves its donor level (between 0.84 and 1.15 eV below the conduction-band bottom) unsettled.", "At a charge of −2, with one unpaired electron and 62% of the atoms' spin on one Cu and two Si, it has 4 Si at 2.22 to 2.26 Å, where Si had 4 Si at 2.36 Å. At a charge of −1, it has 4 Si at 2.23 to 2.29 Å, where Si had 4 Si at 2.36 Å. At a charge of 0, with one unpaired electron and 41% of the atoms' spin on one Cu and one Si, it has 4 Si at 2.25 to 2.35 Å, where Si had 4 Si at 2.36 Å.", "The following capture's numbers are only for information, and aren't settled, since the energy of one of its two charges isn't. At a charge of 0 the defect can capture an electron from the conduction-band bottom, which frees 0.79 eV. The atoms then move, by 1.8 amu^½ Å in mass-weighted distance, and give 0.14 eV to phonons, so the emission peaks at 0.65 eV. By the forces that set off that motion, the phonons' mean energy is 35 meV, and so the Huang–Rhys factor is 4.1. That makes the band 0.17 eV wide at half its height in the cold, and 0.22 eV at 300 K. The two states' parabolas cross 0.74 eV up, which is the classical barrier to capture without light. Any error in HSE06's gap passes into these energies.", "Where Cu has a partly filled d or f shell, its levels are less sure, since r²SCAN misplaces such a shell. That near the conduction-band bottom, and at so high a charge, (−1/−2) may not lie in the gap at all, given the error of the correction for the cell's size.", "This method gives each carrier all of its band edge's move from r²SCAN to HSE06, or none of it, though a carrier may really take a part. Carriers that several atoms near the defect share, or that spread widely only in the larger supercell, are given none, which may leave the calculated state too low at a charge of 0, −1 and −2. Carriers in a wide orbital are given all of it, which raises the calculated state by 0.3 eV at a charge of 0, and may be too much. So the energy at a charge of 0 turns on that, and isn't settled. That leaves the list of stable charges and the level (0/−1) unsettled.", "These further numbers aren't settled. A state at a charge of +1 isn't counted, since a carrier is too loosely held for this method to be trusted on its energy. If it is counted, then by r²SCAN's own states, at +1, 0, −1, −2 and −3, (+1/0) lies 0.03 eV above the valence-band top. A carrier in a wide orbital is counted from its band edge there, and moves with it from r²SCAN to HSE06. The energy of so spread a hole depends on the cell. At its one k-point, the perfect crystal's highest filled level lies 0.16 eV below the valence-band top.", "These numbers aren't settled, and are only for information. The charges that came out stable are 0, −1 and −2. With the Fermi level at the valence-band top, the formation energy came out at 2.71 eV at a charge of 0. Counted from the valence-band top, the runs put the level (0/−1) at 0.35 eV.", "At a charge of −3, where it isn't stable, the last carriers may be the band's own, which only so small a cell holds near the defect. The size correction reaches 1.6 eV in the first supercell, so the energy at a charge of −3 is less sure. The level (−1/−2) lies inside r²SCAN's own conduction band, and would leave the gap if it moved with that edge to HSE06's. Each charge's spin was chosen at a k-point that splits degenerate levels, and in PBEsol unless another came close there, so a higher one may be the true one. Only the nearest neighbours are listed, so longer bonds may be left out.", "The remaining notes are on the crystal's structure and ground state.", "At its size, the gap in r²SCAN is typically 20 to 40% too narrow, by our tests, and can be under half the real one."]}, "run_times": {"this_property": ["Our DFT code, r²SCAN single point (2 atoms, 6×6×6 k-mesh): 5 s on 4 vCPUs (Intel Xeon).", "Our DFT code, HSE06 single point with band energies (2 atoms, 7×7×7 k-mesh, bands at 3 k-points): 4 s on 16 vCPUs (Intel Xeon).", "Our DFT code, r²SCAN single point with band energies (2 atoms, 432 k-points, bands at 4 k-points): 5 s on 4 vCPUs (Intel Xeon).", "Our DFT code, r²SCAN DFPT Γ-point phonons, permittivity and Born charges with their ground state (2 atoms, 7×7×7 k-mesh, 12×12×12 k-mesh for the density and further k-points of its own for the field's response): 14 s on 4 vCPUs (Intel Xeon).", "pydefect, finite-size charge corrections, 22 runs: 2 to 3 s each on 4 vCPUs (Intel Xeon), summing to 49 s.", "Its runs, timed or not, include those on the perfect crystal, and any on an element, but not those behind its hull of competing phases."]}}